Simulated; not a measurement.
{"formula": "YAlO3", "space_group": "Pnma", "property": "barrier to an ion's migration", "of": {"ion": "O", "charge": -2, "mechanism": "vacancy", "path": "the easiest that leads in all three directions"}, "method": {"name": "r²SCAN in a supercell, on paths from nudged elastic bands in the learned potential PET-MAD", "program": "The DFT code, with UPET 0.3.1 and ASE 3.30 for the paths", "known_error": "For doubly charged ions in crystals without moments we have compared only four barriers with measurements, which plain r²SCAN missed by 0.1 to 0.3 eV, three of them too low."}, "notes": ["The barrier is the least energy, above the lowest form of one isolated vacancy, at which the hops that were found join into one network in three directions. The energy to make the vacancy, its binding to other defects, and zero-point motion are left out.", "The supercell has 80 atoms and repeats every 10.4 Å, with the crystal's lattice held. The vacancy is made by removing O²⁻, against a uniform background charge, so no polaron goes with it.", "The potential's own values come from structures that the learned potential PET-MAD relaxed and DFT didn't. The potential was trained on r²SCAN, and has no notion of charge.", "Within one search, any second potential only recalculates the energies, with no atom moved, and its figures aren't given here.", "An element's sites are numbered in the order in which the structure lists them.", "Fixed settings of the search for hops, unless a run says otherwise: BFGS relaxes the defect's forms to 0.015 eV/Å or for 150 steps, whichever comes first. A band starts with 5 to 9 images between its ends, and has springs of 1 eV/Å² and the improved tangent. FIRE moves it to 0.3 eV/Å or for 25 steps, and then, with its top image climbing and looser limits for the others, to 0.04 eV/Å or for 80 steps. A band that passes a resting place is split there. A top image that hasn't settled is then moved on its own, by BFGS. A hop is given up if its ends relax to other places, if over 0.12 eV/Å is left on its top image, or if an atom jumps over 2.2 Å between images. In a larger cell BFGS relaxes each form and saddle to 0.01 eV/Å or for 110 steps, with a saddle kept from moving along its band. Any band still running 120 minutes into the search is stopped, and so is any relaxation at 180 minutes.", "Fixed settings of DFT's correction of a hop: it takes up to 10 quasi-Newton steps, which start from the potential's force constants and move no atom over 0.2 Å. They end once the next is predicted to change the energy by under 0.02 eV, or 0.06 after the last that is allowed, and that change is added. A saddle whose first forces reach 0.15 eV/Å (rms) is also tested by a step off it, if any step is left.", "The remaining notes are on the crystal's structure and ground state.", "The gap in r²SCAN is typically 20 to 30% too narrow, by our tests."], "caution": "Some of these results are doubtful; see the notes after them.", "structure": {"cell": {"a": 5.326, "b": 7.378, "c": 5.18}, "sites": [["Y", "4c", 0.0528, 0.25, 0.4879], ["Al", "4a", 0, 0, 0], ["O", "4c", 0.4783, 0.25, 0.584], ["O", "8d", 0.2066, 0.5443, 0.7063]], "relaxed_in": "r²SCAN", "starting_structure": "a calculated one from the Materials Project"}, "values": {"barrier_in_all_three_directions_eV": 0.67, "hops_calculated_in_DFT": [{"between": "O2 and O2", "length_Å": 2.7, "direction": "in the ac plane", "saddle_above_the_lowest_form_eV": 0.6}, {"between": "O1 and O2", "length_Å": 2.66, "direction": "along ⟨112⟩", "saddle_above_the_lowest_form_eV": 0.61}, {"between": "O2 and O2", "length_Å": 2.71, "saddle_above_the_lowest_form_eV": 0.67}, {"between": "O1 and O2", "length_Å": 2.69, "saddle_above_the_lowest_form_eV": 0.72}, {"between": "O1 and O2", "length_Å": 2.72, "saddle_above_the_lowest_form_eV": 0.75}, {"between": "O1 and O2", "length_Å": 2.72, "saddle_above_the_lowest_form_eV": 0.89}], "energy_above_the_lowest_form_eV": {"O2": 0.0, "O1": 0.0}, "neighbours_of_the_moving_ion": {"at_the_limiting_saddle": "1 Al at 1.75 Å and 2 Y at 2.21 to 2.27 Å", "nearest_other_atom_there": "O at 2.54 Å", "nearest_Al_there_had_they_not_moved": "1.57 Å", "nearest_Al_when_it_is_on_its_lattice_site": "2 at 1.91 Å"}, "by_the_learned_potential_alone": {"barrier_in_all_three_directions_without_size_correction_eV": null, "energies_along_the_limiting_hop_without_size_correction_eV": [0.02, 0.87, 1.36, 1.59, 1.33, 0.77, 0.05], "limiting_hop_bows_by_Å": 0.2}}, "ground_state": {"method": "r²SCAN", "program": "dft", "energy_above_hull_meV_per_atom": 0, "magnetic_order": "none"}, "notes_on_the_results": {"notes": ["As the potential relaxes it in this supercell, without DFT, the vacancy is lowest at O1. It is 0.02 eV higher at O2.", "The barrier isn't corrected for the strain between the defect and its periodic copies, which is often worth 0.1 eV. The potential's correction, from a cell of 320 atoms (14.9 Å), wasn't applied, since the potential is too far from r²SCAN here. By a sum over point charges, the charge's interaction with its copies makes the barrier too high by about 0.5 eV divided by the static permittivity, which wasn't calculated.", "On the potential's vacancy and saddle, r²SCAN found forces of 1.02 eV/Å (rms). Relaxing them in r²SCAN moved atoms by up to 0.38 Å. That took 6 steps for the vacancy and 1 step for the saddle.", "The easiest path, which crosses the crystal along a, takes 0.60 eV, by a calculation that rests partly on structures which only the potential relaxed.", "The potential's own barrier has no value, since the top of a hop that may decide the barrier changes from 1.53 to 0.79 eV between supercells of 80 and 320 atoms. Taken as they stand, its energies give 1.59 eV in this supercell.", "The search follows a limited number of forms and hops, and can miss a lower path. Of 13 candidate hops, 9 were followed to a saddle."]}, "run_times": {"this_property": ["The learned potential PET-MAD, relaxations and nudged elastic bands for a vacancy's hops (79 atoms, at least 9 paths, minima and saddles relaxed again with 319 atoms): 8.9 min on 16 vCPUs (AMD EPYC).", "The learned potential PET-MAD, finite-difference Hessian to precondition DFT's steps, 8 runs (79 atoms): 49 to 62 s each on 4 vCPUs (Intel Xeon), summing to 7.2 min.", "r²SCAN single point, 25 runs (79 atoms, 1 k-point, charged cell): 13 to 19 s each on 4 vCPUs (AMD EPYC), summing to 7.0 min.", "Together these used 3.3 vCPU-hours."]}}